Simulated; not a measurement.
{"formula": "CrSb2", "space_group": "Pnnm", "property": "sound speeds, the Debye temperature, and rough estimates of the thermal conductivity", "method": {"name": "Christoffel's equation for sound, starting from the crystal as relaxed in revPBE+D3", "program": "dft", "in_general": "The elastic constants, from strained cells in the ground state's own method, give the speeds and the Debye temperature. Cahill's model gives the conductivity of a glass, and Slack's formula a rough one for the crystal, with no scattering calculated and the anharmonicity guessed from Poisson's ratio. In our test on 51 measured crystals, with r²SCAN's elastic constants, Slack's was typically off by a factor of 2.6, either way. The ground state's own program gives the stresses. Our own scripts fit the elastic constants to them, and apply the published formulas."}, "caution": "Some of these results are doubtful; see the notes after them.", "values": {"longitudinal_sound_speed_of_a_polycrystal_in_km/s": null, "shear_sound_speed_of_a_polycrystal_in_km/s": null, "Debye_mean_of_the_sound_speeds_in_km/s": null, "highest_sound_speed_in_any_direction_in_km/s": null, "lowest_sound_speed_in_any_direction_in_km/s": null, "acoustic_impedance_of_a_polycrystal_in_MRayl": null, "Debye_temperature_from_the_elastic_constants_in_K": null, "least_lattice_thermal_conductivity_at_300_K_by_Cahill's_model_in_W/(m_K)": null, "lattice_thermal_conductivity_at_300_K_by_Slack's_formula_in_W/(m_K)": null}, "structure": {"cell": {"a": 5.928, "b": 6.786, "c": 3.271}, "sites": [["Cr", "2a", 0, 0, 0], ["Sb", "4g", 0.1807, 0.3621, 0]], "relaxed_in": "revPBE+D3", "starting_structure": "a measured one from the Crystallography Open Database"}, "notes_on_the_results": {"notes": ["Sound, from the elastic constants by the DFT code's revPBE+D3: not settled. A strained cell lies 1.1 meV per atom higher than it would if its stress were linear in the strain, so the stresses give no reliable elastic constants. That can happen where a strain lets an open shell's orbitals or spins settle into another state, or where the crystal is near an instability."], "on_the_method": {"caveats": ["D3's coefficients change steeply with this crystal's size, which may have given it a false cell, energy, modulus or magnetic order."]}}, "run_times": {"this_calculation": ["revPBE+D3 relaxation in a fixed cell for the elastic constants, 9 runs (12 atoms, 504 k-points, spin-polarised): from 35 s (3 steps) to 7.4 min (7 steps) on 16 vCPUs, summing to 28 min.", "revPBE+D3 single point for the elastic constants (12 atoms, 504 k-points, spin-polarised): 15 s on 16 vCPUs (AMD EPYC).", "Together these used 7.5 vCPU-hours."]}}